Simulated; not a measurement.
{"formula": "NiSnAs", "space_group": "Pmn2_1", "property": "relaxed structure and formation energy", "method": {"name": "r²SCAN", "program": "dft", "known_error": "On compounds other than oxides and halides in our tests, it missed measured formation enthalpies by 0.06 eV per atom and volumes by 1.6% on average. Its competing phases and elements may have used any of our builds. Put on one zero, their energies agreed within 0.13 meV per atom in nine of ten, but about one magnetic run in fifty ended in another state."}, "notes": ["The values with spin–orbit coupling rest on a further run, with no atom moved. All the others leave it out.", "The hull is built from a list of measured and predicted phases of these elements, in the same method. Most of those were relaxed by a learned potential and then loosely by DFT, which in a few left the potential's cell as it was.", "In our tests the cohesive energies of 22 transition metals missed by 0.4 eV per atom on average, and a compound carries its elements' errors in proportion.", "The states at the Fermi level are averaged over about 0.1 eV.", "r²SCAN puts grey tin, the reference for Sn, about 0.1 eV per atom too far below white tin, the metal (against the real difference in Mehl et al., arXiv:2010.07168). So a metal's formation energy can be about 0.1 eV too high for each Sn atom, as our fit to measured intermetallics also finds, with a wide scatter. That changes its energy above the hull only where elemental Sn is a competing phase."], "structure": {"cell": {"a": 3.432, "b": 5.108, "c": 6.255}, "sites": [["Ni", "2a", 0, 0.2108, 0], ["Sn", "2a", 0, 0.4461, 0.3629], ["As", "2a", 0, 0.046, 0.6472]], "relaxed_in": "r²SCAN", "before_relaxation": {"source": "a calculated one, made by putting other elements into a structure from the Materials Project or the Crystallography Open Database and relaxing it with the learned potential PET-OMat", "space_group": "Pmn2_1", "cell": {"a": 3.291, "b": 5.425, "c": 6.257}, "sites": [["Ni", "2a", 0, 0.2128, 0], ["Sn", "2a", 0, 0.4415, 0.3657], ["As", "2a", 0, 0.0535, 0.6464]]}}, "values": {"formation_energy_eV_per_atom": -0.2, "energy_above_hull_meV_per_atom": 30, "cohesive_energy_eV_per_atom": 3.79, "band_gap_eV": 0.0, "states_at_fermi_level_per_eV_per_atom": 0.28, "unenhanced_sommerfeld_coefficient_mJ_per_K2_per_mol_of_atoms": 0.67, "density_g_per_cm3": 7.64, "volume_Å3_per_atom": 18.28, "magnetic_order": "none", "formation_energy_with_spin_orbit_eV_per_atom": -0.198, "band_gap_with_spin_orbit_eV": 0.0, "states_at_fermi_level_with_spin_orbit_per_eV_per_atom": 0.29, "dimensions_of_bonding": 3, "is_polar": true, "nearest_neighbours_Å": {"Ni–As": 2.35, "Ni–Sn": 2.57}, "neighbours": {"Ni": "3 As (2 at 2.35 and 1 at 2.36 Å) and 3 Sn (1 at 2.57 and 2 at 2.60 Å)", "Sn": "3 Ni (1 at 2.57 and 2 at 2.60 Å) and 1 As at 2.71 Å [4 more As at 3.33 to 3.39 Å]", "As": "3 Ni (2 at 2.35 and 1 at 2.36 Å) and 1 Sn at 2.71 Å [AsNi₃Sn tetrahedron, angles 94 to 124°]"}, "shortest_distances_of_other_pairs_Å": {"Ni–Ni": 3.43, "Sn–Sn": 3.43}, "lowest_mixture_of_other_formulas": [{"formula": "Ni2SnAs", "space_group": "Pmmn", "share_of_atoms": 0.444, "formation_energy_eV_per_atom": -0.284, "structure_is_by_analogy": true}, {"formula": "NiAs2", "space_group": "Pnnm", "share_of_atoms": 0.333, "formation_energy_eV_per_atom": -0.28, "structure_is_from": "the Materials Project"}, {"formula": "Sn", "share_of_atoms": 0.222}], "energy_above_that_mixture_meV_per_atom": 20}, "notes_on_the_results": {"notes": ["DFT reaches this structure both by itself and after a learned potential has taken the relaxation's first steps. No distortion of lower symmetry was looked for, except any that an order of spins or orbitals brings, so the crystal may be unstable against one.", "Through its 3 As, Ni shares corners with 6 Ni (Ni–As–Ni 94 to 124°). That count leaves out Sn.", "The formation energy is relative to ferromagnetic fcc Ni, grey Sn and black As (not its usual form).", "The crystal lies 30 meV per atom above another structure of this formula, one from Alexandria in space group P2_1/c. That structure has a formation energy of −0.229 eV per atom and 18.0 Å³ per atom, and is listed with 12 atoms in its primitive cell. On its own mesh of k-points, that structure's gap is zero in r²SCAN.", "No lower state came from starting with parallel spins."]}, "run_times": {"relaxation_and_ground_state": ["r²SCAN single point, 6 runs (6 atoms): from 12 s (280 k-points, light settings) to 34 s (280 k-points, spin-polarised, light settings) on 4 vCPUs, summing to 2.1 min.", "r²SCAN relaxation, 3 runs (6 atoms): from 14 s (144 k-points, 2 steps) to 39 s (360 k-points, 8 steps) on 4 vCPUs (Intel Xeon), summing to 77 s.", "r²SCAN relaxation (6 atoms, 792 k-points, 6 steps): 21 s on 16 vCPUs (Intel Xeon).", "r²SCAN single point with band energies (6 atoms, 420 k-points, bands at 345 k-points): 16 s on 16 vCPUs (Intel Xeon).", "r²SCAN single point with density of states (6 atoms, 250 k-points, 2,000-point k-mesh for the density of states): 18 s on 4 vCPUs (AMD EPYC).", "r²SCAN+SOC single point with density of states (6 atoms, 250 k-points, 2,000-point k-mesh for the density of states): 47 s on 16 vCPUs (Intel Xeon).", "Together these used 37 vCPU-minutes."]}}